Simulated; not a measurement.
{"formula": "La4YTe5", "space_group": "I4/mmm", "property": "optical response and colour of a metal", "method": {"name": "r²SCAN+rVV10", "program": "dft", "known_error": "In our tests on 21 metals, its reflectance near 633 nm missed the measured one by 4 percentage points in the median, but by 19 to 28 in copper, TiN and AuAl₂, and in an earlier test by 38 in VN."}, "notes": ["The spectrum is that of independent particles, without local fields or spin–orbit coupling. The free electrons' damping isn't calculated, but taken as 0.1 eV. The transitions between bands are smeared by 0.1 eV, and their lifetimes, which would smooth peaks and dips, are left out.", "A reflectance is a flat surface's at normal incidence, and the colour is that of its mirror reflection in daylight. They and ε are means over polarisations. The film is free-standing and has that mean ε, and the sunlight is AM1.5G. The sphere is far smaller than the wavelength, and a value for a range is a mean over photon energy. The dip is the lowest clear local minimum from 390 to 750 nm, and its place is only rough.", "r²SCAN+rVV10 misplaces the f levels of La, so the transitions from or to them are unreliable.", "The lowest plasmon is taken as the first energy at which ε₁ rises through zero with an ε₂ under 2, or under 5 if that zero is sharp. The strongest peak of energy loss can lie far higher. Over 8 eV ε₁ often grazes zero, so the plasmon can be many eV wide, and another zero could have counted. Its energy hasn't been tested against measurement.", "The remaining notes are on the crystal's structure and ground state.", "Another structure of this formula, one from Alexandria in space group I4/m, lies 6 meV per atom below the crystal."], "values": {"unscreened_plasma_energy_of_free_electrons_eV": 4.36, "least_unscreened_plasma_energy_over_polarisations_eV": 3.7, "polarisation_of_plasmon_and_onset": "across c", "lowest_plasmon_eV": 10.38, "interband_onset_eV": null, "reflectance_percent": {"450 nm": 13, "550 nm": 19, "633 nm": 26, "650 nm": 27}, "permittivity_at_633_nm": {"ε1": 0.05, "ε2": 3.6}, "dip_in_reflectance": {"wavelength_nm": 480, "reflectance_percent": 12}, "interband_ε2": {"0.5 eV": 26, "0.75 eV": 6.8, "1 eV": 3.7, "1.25 eV": 2.9, "1.5 eV": 3.0, "2 eV": 3.4, "3 eV": 2.1, "5 eV": 9.5}, "colour_CIELAB": {"L*": 51, "a*": 10, "b*": 13, "C*": 17}, "sunlight_absorbed_by_an_opaque_piece_percent": 51, "daylight_through_a_10_nm_film_percent": 73, "width_of_hyperbolic_range_eV": 0.0, "absorption_of_a_small_sphere_in_water_um2_per_um3": {"400 to 700 nm": 20, "700 to 1350 nm": 23}, "mean_interband_ε2_from_800_to_2500_nm": 6.0}, "structure": {"cell": {"a": 4.527, "c": 32.003}, "sites": [["La", "4e", 0, 0, 0.1964], ["La", "4e", 0, 0, 0.3989], ["Y", "2a", 0, 0, 0], ["Te", "2b", 0, 0, 0.5], ["Te", "4e", 0, 0, 0.0954], ["Te", "4e", 0, 0, 0.2979]], "relaxed_in": "r²SCAN+rVV10", "starting_structure": "a calculated one from the Alexandria database"}, "ground_state": {"method": "r²SCAN+rVV10", "program": "dft", "energy_above_hull_meV_per_atom": 20, "magnetic_order": "none"}, "notes_on_the_results": {"notes": ["The free electrons' plasma energy is 4.36 eV (4.7 across c and 3.7 along c). The plasmon is given for light polarised across c, where the crystal conducts best. That polarisation's ε₁ first rises through zero at 1.96 eV, but with an ε₂ of 3.6 that is too damped to count as a plasmon. With such a loss a zero counts only if its width is under a fifth of its energy, and this one's width is 1.74 eV. The lowest zero that is sharp, or has little loss, is the plasmon at 10.38 eV.", "Up to 8 eV, the mean ε₂ of the transitions between bands has local peaks of 9.5 at 4.9 eV and 8.9 at 6.5 eV. For light polarised across c, the ε₂ of the transitions between bands is already over 1 at 0.3 eV, the lowest energy that is looked at, so no onset is given. A clear window, in which it stays under 1 just above the plasmon, is looked for only where the plasmon lies under 5 eV.", "Between 0.5 and 5 eV, a small sphere of it in water absorbs with its most prominent peak at 1.62 eV, where its cross-section for each volume is 54 μm² per μm³ and ε is −3.1 + 3.0i. The sphere's plasmon needs ε₁ near −3.5 and a small ε₂.", "From 5.54 eV to 5.73 eV, ε₁ is negative for one polarisation and positive for another, and that is the widest of several such stretches. But to count as hyperbolic it has to be larger in size than ε₂ in both, and no such range is 0.05 eV wide. Within that stretch it comes nearest at 5.65 eV, where ε is 0.24 + 7.1i across c and −0.20 + 7.9i along c."]}, "run_times": {"this_property": ["r²SCAN+rVV10 single point with independent-particle optics (10 atoms, 200 k-points, 213 bands, k·p interpolation between the k-points): 2.2 min on 4 vCPUs (AMD EPYC)."]}}